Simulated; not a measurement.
{"step": "Ti(NH2)(HF)F3* → Ti(NH2)F3* + HF*", "face": "TiN(100)", "about": "Part of a network of reactions for the thermal atomic layer deposition of TiN on itself. The slab was cut from the crystal at rev-vdW-DF2's lattice (a = 4.230 Å), and is 6.4 Å thick, with its lowest 50% of atoms held and N and Ti outermost. In rev-vdW-DF2 it had the lowest surface energy of 6 endings with the film's own formula, of 6 low-index faces that aren't polar, each in its smallest cell. In rev-vdW-DF2's tests of this slab with Cl, CO and an adatom, a finer k-mesh than the energies' moved an energy of adsorption by up to 0.03 eV (1.4%), a wider cell (where the site was the same) by 0.010 eV (0.5%), and more held layers by 0.12 eV (6.2%), where the percentages are of those energies' mean size. Its low work function can bring the program's warning of density in the vacuum, but 7.5 Å more vacuum moved the energies of NH₃, NH₂ and Br by under 0.001 eV (0.1% of their binding). Vibrations are taken on a rigid slab, so by the reduced mass the stretch of a bond to one of its N, other than H's, can be a quarter or more too low.", "method": "Plane-wave PAW DFT in our DFT code. rev-vdW-DF2 made the structures and vibrations, from starts that learned potentials proposed, and r²SCAN+rVV10, optB88-vdW and RPBE are single points on those structures. optB88-vdW is close kin to rev-vdW-DF2, so their agreement shows little, and RPBE has no dispersion, so it binds large fragments too weakly. A star marks what is adsorbed. Each fragment is alone in its cell on a clean face, where a film that grows is crowded and rough. Energies are electronic, with no zero-point energy unless they say so. The slab is Ti48N48, with its lowest 48 atoms held, in a cell of 1.07 nm² by 25 Å, with a dipole correction. Its k-mesh is 2×2 shifted for structures and 3×3 for energies, which are extrapolated from a Gaussian smearing of 0.2 eV. Each energy had a search for lower electronic states. rev-vdW-DF2's also tested for a magnet, and the other methods have spin only where it found one. Wavenumbers are with the slab held still, so by the reduced mass the stretch of a bond to one of its atoms is too low, by up to about half where that atom is much the lighter. Reactants and products are each at their lowest found, and apart, from runs that aren't among those timed here. Atoms count as bonded within 1.22 times the sum of their covalent radii plus 0.1 Å, and hollows of different stacking aren't told apart.", "search": "The learned potential PET-MAD began 18 scans and 40 guesses with the bonds half made, and refined the lowest, which it also tried at 24 other places. Another learned potential climbed from 32 copies of the lowest tops. DFT tried 2 of the lowest paths, and a lower one may exist. Moves between sites and conformers are taken to be faster than the step. One calculator jumped between all these structures, which is the likely cause of any warning on its trajectory's energy.", "known_errors": ["Against 15 barriers of small molecules on Ru, Rh, Ir and NiAl, derived from measurements (three are those of functionals that match molecular beams, one of them RPBE), the mean absolute error was 0.41 eV (46% of the mean size) in rev-vdW-DF2, 0.50 (55%) in r²SCAN+rVV10, 0.35 (39%) in optB88-vdW and 0.16 (18%) in RPBE. On average rev-vdW-DF2 put the 7 from the gas 0.56 eV (77%) too low, the 5 splittings on the surface 0.29 eV (31%) too low and the 3 recombinations 0.28 eV (22%) too high. In rev-vdW-DF2, 29 differences between them of over 0.2 eV (0.87 on average) were 58% off, and 86% had the right sign. So rev-vdW-DF2 missed our pass mark (0.2 eV and 25%, with differences under 50% off and 85% right in sign). RPBE met it. Trends between faces are barely tested. No measured case had a halogen, a precursor or a large ligand, or was on Mo or a silicide.", "In all 26 whole reactions that were checked against tabulated enthalpies (of metal halides, carbonyls and RuO₄), all four methods put the way from the gaseous precursor to the film too far uphill, by a mean 1.6 to 1.9 eV a molecule (47% to 57% of the mean size). Their spread doesn't show this error, and how it's shared among the steps is unknown.", "A random 162 steps were searched again on PET-MAD alone, about three times as hard and from another seed. In rev-vdW-DF2 its top was over 0.1 eV lower (about 14% of a typical barrier) in 24, and that much higher in 11. Only 10 of the lower ones were converged saddles that lead to the products, and those were at most 0.5 eV lower.", "As a test of the program alone, VASP made r²SCAN+rVV10 single points on the same structures for 1099 steps of smaller fragments without spin. Its barriers differed from our DFT code's by a mean 0.004 eV (0.6% of their mean size), and by at most 0.03."], "outcome": "The top is a saddle that was converged on DFT's forces, with a negative curvature along its mode. DFT relaxations from its two sides gave the structures before and after it. Those could stop at 0.05 eV/Å, so either may be a shelf and no true minimum.", "top_above_the_reactants_eV": {"rev-vdW-DF2": 0.17, "r²SCAN+rVV10": 0.24, "optB88-vdW": 0.18, "RPBE": 0.04, "range": "0.20 eV, 127% of their mean size (0.07 eV without RPBE)"}, "rates": {"about": "By transition-state theory, at kT/h over the highest in free energy of the top and the two sides, with no tunnelling, diffusion or count of equivalent paths. Where two fragments meet, a constant is per site, and is to be multiplied by both coverages. The adsorbate's atoms vibrate harmonically on a rigid slab, with imaginary modes and those under 50 cm⁻¹ raised to that, which understates the entropy of what is loosely bound.", "°C": [200, 300, 400], "forward": {"rev-vdW-DF2_zero_point_change_to_the_top_eV": 0.0, "rev-vdW-DF2_prefactor_over_the_top_at_300_°C_per_s": "5.6e+12", "log10_rate_constant_per_s": {"rev-vdW-DF2": [11.0, 11.3, 11.5], "r²SCAN+rVV10": [10.2, 10.7, 11.0], "optB88-vdW": [10.8, 11.2, 11.4], "RPBE": [12.4, 12.5, 12.5], "range": [2.2, 1.8, 1.5], "range_without_RPBE": [0.8, 0.6, 0.5]}}}, "in_rev-vdW-DF2": {"apart": {"Ti(NH2)(HF)F3*": "Ti to 1 N and 4 Ti; F to 1 Ti (×3); N to 1 Ti", "Ti(NH2)F3*": "Ti to 1 N and 4 Ti; F to 1 Ti (×3); N to 1 Ti"}, "along_the_path": {"before": {"eV_against_the_top_on_the_structures_mesh": -0.11, "parting_Ti1–F2_Å": 2.36, "bonded": "Ti to 1 N and 4 Ti; F to 1 Ti (×3); N to 1 Ti"}, "top": {"eV_against_the_top_on_the_structures_mesh": 0.0, "parting_Ti1–F2_Å": 3.31, "bonded": "Ti to 1 N and 4 Ti; F to 1 Ti (×3); N to 1 Ti"}, "after": {"eV_against_the_top_on_the_structures_mesh": -0.39, "parting_Ti1–F2_Å": 4.31, "bonded": "Ti to 1 N and 4 Ti; F to 1 Ti (×4); N to 1 Ti"}}, "at_the_top": {"bonds_to_the_slab_Å": {"Ti1–N(s)": [1.89], "Ti1–Ti(s)": [2.91, 2.91, 2.95, 2.98], "F4–Ti(s)": [2.13], "F5–Ti(s)": [2.14], "F6–Ti(s)": [2.16], "N7–Ti(s)": [2.2]}, "own_bonds_Å": {"F2–H3": 0.95, "Ti1–F4": 1.95, "Ti1–F5": 1.93, "Ti1–F6": 2.0, "Ti1–N7": 2.06, "N7–H8": 1.02, "N7–H9": 1.02}, "bader_charge_e": -0.81, "bader_charges_e": {"Ti1": 1.98, "F2": -0.74, "H3": 0.71, "F4": -0.73, "F5": -0.73, "F6": -0.76, "N7": -1.25, "H8": 0.36, "H9": 0.35}, "work_function_eV": {"clean": 3.17, "with_it": 4.23}, "d_band_centre_of_the_bonded_atoms_when_clean_eV": 0.79, "largest_move_of_a_slab_atom_Å": 0.17, "wavenumbers_cm-1": "33i 34 117 123 131 139 189 205 229 250 261 311 316 357 410 482 497 527 532 592 662 681 716 1481 3369 3456 3546", "structure_Å": "Ti1 0.00 0.00 1.90; F2 -0.04 -1.91 4.60; H3 0.19 -2.17 3.71; F4 1.91 0.34 2.07; F5 -0.41 1.88 2.07; F6 0.36 -1.96 2.09; N7 -1.99 -0.43 2.18; H8 -2.21 -1.31 2.66; H9 -2.54 0.31 2.62; Ti(s) -2.20 -0.48 -0.01; Ti(s) -0.47 2.11 -0.05; Ti(s) 2.13 0.39 -0.05; Ti(s) 0.39 -2.21 -0.06; N(s) -0.04 -0.04 0.01"}}, "notes": ["HF* has no energy, as it relaxed to F* + H*."], "doubts": ["Some of these results are doubtful; see the notes after them."], "notes_on_the_results": {"doubts": ["No minimum was found for HF on this face, so the barrier leaves out the products. With HF as a gas they lie 0.50 eV above the reactants in rev-vdW-DF2, and 0.33 eV above this top, so freeing it takes at least that much more."]}, "run_times": ["a search for a fragment's poses with the learned potential PET-MAD (105 atoms): 645 s on 16 vCPUs (AMD EPYC).", "a search for a step's saddles with the learned potential PET-MAD (105 atoms): 751 s on 16 vCPUs (AMD EPYC).", "rev-vdW-DF2 search for a saddle and its ends in our DFT code, with the learned potential PET-MAD choosing the steps, 2 runs (105 atoms): 468 to 610 s each on 16 vCPUs (AMD EPYC).", "rev-vdW-DF2 relaxation of a slab in our DFT code (96 atoms): 72 s on 16 vCPUs (Intel Xeon).", "rev-vdW-DF2 single point on a slab in our DFT code, with a search for lower electronic states, 3 runs (96 to 105 atoms): 53 to 368 s each on 16 vCPUs (AMD EPYC, Intel Xeon).", "r²SCAN+rVV10 single point on a slab in our DFT code, with a search for lower electronic states, 2 runs (96 to 105 atoms): 141 to 216 s each on 16 vCPUs (AMD EPYC).", "optB88-vdW single point on a slab in our DFT code, with a search for lower electronic states, 2 runs (96 to 105 atoms): 53 to 77 s each on 16 vCPUs (AMD EPYC, Intel Xeon).", "RPBE single point on a slab in our DFT code, with a search for lower electronic states, 2 runs (96 to 105 atoms): 125 to 131 s each on 16 vCPUs (Intel Xeon).", "searches for saddles and their ends with a learned potential, and not DFT (105 atoms): 34 s on one shared H100.", "rev-vdW-DF2 force constants of an adsorbate by finite differences in our DFT code, 2 runs (105 atoms): 415 to 549 s each on 16 vCPUs (AMD EPYC)."]}